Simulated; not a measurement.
{"material": "amorphous Mg₀.₈Al₀.₂O₀.₆₇N₀.₂₉ on GaN", "family": "amorphous insulators on GaN and silicon carbide", "design": {"channel": "GaN", "host": "Mg", "guest": "Al", "share": 0.2, "nitrogen": 0.3}, "what": "one periodic stack of amorphous Mg₀.₈Al₀.₂O₀.₆₇N₀.₂₉ and GaN(0001), with two interfaces", "formula": "Al15Ga120Mg59H18N143O56", "method": "Quenched from the melt with the learned potential PET-MAD, and partly relaxed in r²SCAN with the channel's inner planes held. The barriers use this stack's line-up, HSE06 edges for the channel, and dielectric-dependent PBE0 edges for the vibrating glass. The channel is two mirrored halves, whose backs are capped with hydrogen and face each other across a gap.", "check_against_measurements": {"summary": "Barriers for holes were compared with 18 photoemission values from three groups, mostly of simple oxides on GaN. A change of insulator within one group's values was 0.63 eV off, against 1.03 eV for predicting no change, but among the metal oxides alone it was hardly better than predicting no change. Barriers for electrons failed the same check (1.6 eV off, no better than no change), and oxynitrides, the interface's own dipole and the other properties are unchecked.", "properties": {"barrier for holes": {"bar": "missed, with an error in a change of 0.63 eV, where 0.5 was allowed and predicting no change gives 1.03", "least_change_taken_as_resolved": "0.65 eV"}}, "failed": {"barrier for electrons": "an error in a change of 1.63 eV, against a bar of 0.50 and 1.60 for predicting no change"}}, "known_limit": "Against 12 measured cases on GaN and SiC, ten of this method's conduction edges were within about 0.8 eV, as often high as low. MgO's was about 3 eV too low, and that of an oxide of Al and Ti 1.5 eV too high. So a change in the barrier for electrons between insulators was no better than predicting none.", "caveats": ["By our own rule, a cell is partly crystallised if its cations' strongest Bragg peak is over half a perfect crystal's. Glassy ones have 0.15 to 0.4 of it, and some lie between.", "The hybrid's gaps of these glasses can miss those of real films by about 2 eV either way. Silica's is 9.9 eV against a measured 8.9 (Afanas'ev and Stesmans, 2000), and MgO's barriers on GaN are 2.3 eV for holes and 0.1 for electrons, against a measured 1.2 and 2.8 (Supardan and colleagues, 2019)."], "why_null": "On GaN, this method put the conduction edge about 3 eV too low for MgO, and 1.5 eV too high for an oxide of Al and Ti, so it gives no barrier for electrons for insulators like those.", "against_photoemission": "This very pair wasn't compared. In the check's MgO on GaN, the insulator's conduction edge over the channel's valence edge is 2.91 eV below one group's measured value, and the barrier for holes is 1.12 eV above one group's measured value. Nitrogen moves the valence edge, and this design may miss by another amount.", "quench_ps": 13.8, "partly_crystallised": false, "strongest_bragg_peak_of_the_cations": 0.322, "barriers_ev": {"electrons": null, "holes": -0.195}, "r2scan_gap_at_one_k_point_ev": 1.06, "largest_force_left_ev_angstrom": 0.04, "structure_from_learned_potential": {"lattice_angstrom": [[9.567, 5.524, 0.0], [-9.567, 5.524, 0.0], [0.0, 0.0, 48.099]], "sites_fractional": [["Ga", 0.0048, 0.5047, 0.5853], ["Ga", 0.1738, 0.8417, 0.5826], ["Ga", 0.0077, 0.0068, 0.5831], ["Ga", 0.1685, 0.3359, 0.5834], ["Ga", 0.3396, 0.6652, 0.5868], ["Ga", 0.3378, 0.1728, 0.5785], ["Ga", 0.5067, 0.5068, 0.5807], ["Ga", 0.6735, 0.8413, 0.5821], ["Ga", 0.5011, 0.0049, 0.5816], ["Ga", 0.6719, 0.3409, 0.5821], ["Ga", 0.8432, 0.6781, 0.5862], ["Ga", 0.8384, 0.1745, 0.5829], ["N", 0.1724, 0.6709, 0.5721], ["N", 0.3367, 0.0036, 0.5682], ["N", 0.1694, 0.1711, 0.5685], ["N", 0.3365, 0.503, 0.5695], ["N", 0.5025, 0.8363, 0.5707], ["N", 0.5078, 0.3399, 0.5685], ["N", 0.6766, 0.6757, 0.57], ["N", 0.8401, 0.0086, 0.5702], ["N", 0.6705, 0.1724, 0.5704], ["N", 0.8398, 0.5078, 0.5711], ["N", 0.0063, 0.8393, 0.5702], ["N", 0.002, 0.3401, 0.5699], ["Ga", 0.1677, 0.6666, 0.5304], ["Ga", 0.3332, 0.9994, 0.5281], ["Ga", 0.166, 0.1673, 0.5285], ["Ga", 0.3331, 0.5006, 0.5293], ["Ga", 0.4994, 0.8324, 0.5297], ["Ga", 0.5016, 0.3346, 0.5282], ["Ga", 0.6689, 0.6681, 0.5293], ["Ga", 0.8344, 0.0012, 0.5292], ["Ga", 0.6674, 0.1675, 0.5291], ["Ga", 0.8352, 0.502, 0.5299], ["Ga", 0.0003, 0.8336, 0.5295], ["Ga", 0.0005, 0.3347, 0.5294], ["N", 0.0, 0.5, 0.516], ["N", 0.1667, 0.8333, 0.516], ["N", 0.0, 0.0, 0.516], ["N", 0.1667, 0.3333, 0.516], ["N", 0.3333, 0.6667, 0.516], ["N", 0.3333, 0.1667, 0.516], ["N", 0.5, 0.5, 0.516], ["N", 0.6667, 0.8333, 0.516], ["N", 0.5, 0.0, 0.516], ["N", 0.6667, 0.3333, 0.516], ["N", 0.8333, 0.6667, 0.516], ["N", 0.8333, 0.1667, 0.516], ["Ga", 0.0, 0.5, 0.4753], ["Ga", 0.1667, 0.8333, 0.4753], ["Ga", 0.0, 0.0, 0.4753], ["Ga", 0.1667, 0.3333, 0.4753], ["Ga", 0.3333, 0.6667, 0.4753], ["Ga", 0.3333, 0.1667, 0.4753], ["Ga", 0.5, 0.5, 0.4753], ["Ga", 0.6667, 0.8333, 0.4753], ["Ga", 0.5, 0.0, 0.4753], ["Ga", 0.6667, 0.3333, 0.4753], ["Ga", 0.8333, 0.6667, 0.4753], ["Ga", 0.8333, 0.1667, 0.4753], ["N", 0.1667, 0.6667, 0.462], ["N", 0.3333, 1.0, 0.462], ["N", 0.1667, 0.1667, 0.462], ["N", 0.3333, 0.5, 0.462], ["N", 0.5, 0.8333, 0.462], ["N", 0.5, 0.3333, 0.462], ["N", 0.6667, 0.6667, 0.462], ["N", 0.8333, 1.0, 0.462], ["N", 0.6667, 0.1667, 0.462], ["N", 0.8333, 0.5, 0.462], ["N", 0.0, 0.8333, 0.462], ["N", 1.0, 0.3333, 0.462], ["Ga", 0.1667, 0.6667, 0.4213], ["Ga", 0.3333, 1.0, 0.4213], ["Ga", 0.1667, 0.1667, 0.4213], ["Ga", 0.3333, 0.5, 0.4213], ["Ga", 0.5, 0.8333, 0.4213], ["Ga", 0.5, 0.3333, 0.4213], ["Ga", 0.6667, 0.6667, 0.4213], ["Ga", 0.8333, 1.0, 0.4213], ["Ga", 0.6667, 0.1667, 0.4213], ["Ga", 0.8333, 0.5, 0.4213], ["Ga", 0.0, 0.8333, 0.4213], ["Ga", 1.0, 0.3333, 0.4213], ["N", 0.0, 0.5, 0.408], ["N", 0.1667, 0.8333, 0.408], ["N", 0.0, 0.0, 0.408], ["N", 0.1667, 0.3333, 0.408], ["N", 0.3333, 0.6667, 0.408], ["N", 0.3333, 0.1667, 0.408], ["N", 0.5, 0.5, 0.408], ["N", 0.6667, 0.8333, 0.408], ["N", 0.5, 0.0, 0.408], ["N", 0.6667, 0.3333, 0.408], ["N", 0.8333, 0.6667, 0.408], ["N", 0.8333, 0.1667, 0.408], ["Ga", 0.0, 0.5, 0.3673], ["Ga", 0.1667, 0.8333, 0.3673], ["Ga", 0.0, 0.0, 0.3673], ["Ga", 0.1667, 0.3333, 0.3673], ["Ga", 0.3333, 0.6667, 0.3673], ["Ga", 0.3333, 0.1667, 0.3673], ["Ga", 0.5, 0.5, 0.3673], ["Ga", 0.6667, 0.8333, 0.3673], ["Ga", 0.5, 0.0, 0.3673], ["Ga", 0.6667, 0.3333, 0.3673], ["Ga", 0.8333, 0.6667, 0.3673], ["Ga", 0.8333, 0.1667, 0.3673], ["N", 0.1667, 0.6667, 0.354], ["N", 0.3333, 1.0, 0.354], ["N", 0.1667, 0.1667, 0.354], ["N", 0.3333, 0.5, 0.354], ["N", 0.5, 0.8333, 0.354], ["N", 0.5, 0.3333, 0.354], ["N", 0.6667, 0.6667, 0.354], ["N", 0.8333, 1.0, 0.354], ["N", 0.6667, 0.1667, 0.354], ["N", 0.8333, 0.5, 0.354], ["N", 0.0, 0.8333, 0.354], ["N", 1.0, 0.3333, 0.354], ["H", 0.3333, 1.0, 0.3328], ["H", 0.1667, 0.1667, 0.3328], ["H", 0.3333, 0.5, 0.3328], ["H", 0.5, 0.8333, 0.3328], ["H", 0.6667, 0.6667, 0.3328], ["H", 0.6667, 0.1667, 0.3328], ["H", 0.8333, 0.5, 0.3328], ["H", 0.0, 0.8333, 0.3328], ["H", 1.0, 0.3333, 0.3328], ["Ga", 0.9899, 0.4891, 0.0], ["Ga", 0.1603, 0.8254, 0.0026], ["Ga", 0.9976, 0.9941, 0.9965], ["Ga", 0.1653, 0.3298, 0.9984], ["Ga", 0.3312, 0.6653, 0.0011], ["Ga", 0.3272, 0.1637, 0.0022], ["Ga", 0.4962, 0.4989, 0.0013], ["Ga", 0.6634, 0.8321, 0.0018], ["Ga", 0.4978, 0.9996, 0.9994], ["Ga", 0.6681, 0.3301, 0.9981], ["Ga", 0.826, 0.6627, 0.9991], ["Ga", 0.8343, 0.1584, 0.9984], ["N", 0.1606, 0.6581, 0.0132], ["N", 0.3293, 0.9963, 0.0135], ["N", 0.1607, 0.1631, 0.0129], ["N", 0.329, 0.4971, 0.0134], ["N", 0.4957, 0.833, 0.0136], ["N", 0.4986, 0.3308, 0.0126], ["N", 0.6622, 0.6638, 0.0137], ["N", 0.8336, 0.9947, 0.0137], ["N", 0.666, 0.1626, 0.0126], ["N", 0.8288, 0.4983, 0.0134], ["N", 0.9945, 0.8279, 0.0131], ["N", 0.9993, 0.3281, 0.0129], ["Ga", 0.1655, 0.6648, 0.0542], ["Ga", 0.3336, 0.9997, 0.0544], ["Ga", 0.1647, 0.166, 0.0537], ["Ga", 0.3322, 0.499, 0.0541], ["Ga", 0.4997, 0.8338, 0.0543], ["Ga", 0.501, 0.3333, 0.0538], ["Ga", 0.6668, 0.6665, 0.0543], ["Ga", 0.8344, 0.0003, 0.0537], ["Ga", 0.6672, 0.1664, 0.0533], ["Ga", 0.8327, 0.5, 0.0538], ["Ga", 0.9984, 0.8332, 0.0537], ["Ga", 1.0, 0.3323, 0.0535], ["N", 0.0, 0.5, 0.0673], ["N", 0.1667, 0.8333, 0.0673], ["N", 0.0, 0.0, 0.0673], ["N", 0.1667, 0.3333, 0.0673], ["N", 0.3333, 0.6667, 0.0673], ["N", 0.3333, 0.1667, 0.0673], ["N", 0.5, 0.5, 0.0673], ["N", 0.6667, 0.8333, 0.0673], ["N", 0.5, 0.0, 0.0673], ["N", 0.6667, 0.3333, 0.0673], ["N", 0.8333, 0.6667, 0.0673], ["N", 0.8333, 0.1667, 0.0673], ["Ga", 0.0, 0.5, 0.108], ["Ga", 0.1667, 0.8333, 0.108], ["Ga", 0.0, 0.0, 0.108], ["Ga", 0.1667, 0.3333, 0.108], ["Ga", 0.3333, 0.6667, 0.108], ["Ga", 0.3333, 0.1667, 0.108], ["Ga", 0.5, 0.5, 0.108], ["Ga", 0.6667, 0.8333, 0.108], ["Ga", 0.5, 0.0, 0.108], ["Ga", 0.6667, 0.3333, 0.108], ["Ga", 0.8333, 0.6667, 0.108], ["Ga", 0.8333, 0.1667, 0.108], ["N", 0.1667, 0.6667, 0.1213], ["N", 0.3333, 1.0, 0.1213], ["N", 0.1667, 0.1667, 0.1213], ["N", 0.3333, 0.5, 0.1213], ["N", 0.5, 0.8333, 0.1213], ["N", 0.5, 0.3333, 0.1213], ["N", 0.6667, 0.6667, 0.1213], ["N", 0.8333, 1.0, 0.1213], ["N", 0.6667, 0.1667, 0.1213], ["N", 0.8333, 0.5, 0.1213], ["N", 0.0, 0.8333, 0.1213], ["N", 1.0, 0.3333, 0.1213], ["Ga", 0.1667, 0.6667, 0.162], ["Ga", 0.3333, 1.0, 0.162], ["Ga", 0.1667, 0.1667, 0.162], ["Ga", 0.3333, 0.5, 0.162], ["Ga", 0.5, 0.8333, 0.162], ["Ga", 0.5, 0.3333, 0.162], ["Ga", 0.6667, 0.6667, 0.162], ["Ga", 0.8333, 1.0, 0.162], ["Ga", 0.6667, 0.1667, 0.162], ["Ga", 0.8333, 0.5, 0.162], ["Ga", 0.0, 0.8333, 0.162], ["Ga", 1.0, 0.3333, 0.162], ["N", 0.0, 0.5, 0.1753], ["N", 0.1667, 0.8333, 0.1753], ["N", 0.0, 0.0, 0.1753], ["N", 0.1667, 0.3333, 0.1753], ["N", 0.3333, 0.6667, 0.1753], ["N", 0.3333, 0.1667, 0.1753], ["N", 0.5, 0.5, 0.1753], ["N", 0.6667, 0.8333, 0.1753], ["N", 0.5, 0.0, 0.1753], ["N", 0.6667, 0.3333, 0.1753], ["N", 0.8333, 0.6667, 0.1753], ["N", 0.8333, 0.1667, 0.1753], ["Ga", 0.0, 0.5, 0.216], ["Ga", 0.1667, 0.8333, 0.216], ["Ga", 0.0, 0.0, 0.216], ["Ga", 0.1667, 0.3333, 0.216], ["Ga", 0.3333, 0.6667, 0.216], ["Ga", 0.3333, 0.1667, 0.216], ["Ga", 0.5, 0.5, 0.216], ["Ga", 0.6667, 0.8333, 0.216], ["Ga", 0.5, 0.0, 0.216], ["Ga", 0.6667, 0.3333, 0.216], ["Ga", 0.8333, 0.6667, 0.216], ["Ga", 0.8333, 0.1667, 0.216], ["N", 0.1667, 0.6667, 0.2293], ["N", 0.3333, 1.0, 0.2293], ["N", 0.1667, 0.1667, 0.2293], ["N", 0.3333, 0.5, 0.2293], ["N", 0.5, 0.8333, 0.2293], ["N", 0.5, 0.3333, 0.2293], ["N", 0.6667, 0.6667, 0.2293], ["N", 0.8333, 1.0, 0.2293], ["N", 0.6667, 0.1667, 0.2293], ["N", 0.8333, 0.5, 0.2293], ["N", 0.0, 0.8333, 0.2293], ["N", 1.0, 0.3333, 0.2293], ["H", 0.3333, 1.0, 0.2505], ["H", 0.1667, 0.1667, 0.2505], ["H", 0.3333, 0.5, 0.2505], ["H", 0.5, 0.8333, 0.2505], ["H", 0.6667, 0.6667, 0.2505], ["H", 0.6667, 0.1667, 0.2505], ["H", 0.8333, 0.5, 0.2505], ["H", 0.0, 0.8333, 0.2505], ["H", 1.0, 0.3333, 0.2505], ["O", 0.4075, 0.7855, 0.7617], ["O", 0.6979, 0.8229, 0.8143], ["Mg", 0.1348, 0.6358, 0.945], ["N", 0.1542, 0.3267, 0.6218], ["Al", 0.5128, 0.0331, 0.6874], ["Al", 0.7942, 0.2768, 0.947], ["Al", 0.3362, 0.0331, 0.6372], ["Mg", 0.9253, 0.3687, 0.7455], ["O", 0.6804, 0.3545, 0.6232], ["O", 0.1753, 0.5141, 0.92], ["Mg", 0.9266, 0.9508, 0.887], ["Mg", 0.8678, 0.618, 0.7548], ["O", 0.078, 0.4824, 0.8059], ["N", 0.7594, 0.9082, 0.9122], ["O", 0.1935, 0.2034, 0.7142], ["Al", 0.8049, 0.8667, 0.7807], ["O", 0.7885, 0.4302, 0.7364], ["Mg", 0.3295, 0.6337, 0.8942], ["O", 0.2077, 0.0412, 0.6607], ["Mg", 0.0367, 0.3074, 0.9331], ["Mg", 0.0098, 0.0052, 0.7042], ["Mg", 0.3164, 0.9648, 0.813], ["O", 0.0114, 0.0101, 0.6217], ["O", 0.5085, 0.8786, 0.6732], ["Mg", 0.6604, 0.1791, 0.6417], ["O", 0.7224, 0.0337, 0.8607], ["O", 0.4838, 0.4961, 0.9619], ["O", 0.3328, 0.6632, 0.9617], ["Mg", 0.0991, 0.9127, 0.7634], ["N", 0.0471, 0.1672, 0.902], ["O", 0.6457, 0.8985, 0.726], ["O", 0.8427, 0.5047, 0.6732], ["O", 0.1615, 0.7761, 0.8196], ["O", 0.4567, 0.5945, 0.9176], ["Mg", 0.8223, 0.6734, 0.6829], ["O", 0.3261, 0.1536, 0.9625], ["Mg", 0.8782, 0.6408, 0.8817], ["Al", 0.735, 0.0554, 0.7441], ["Mg", 0.1531, 0.8127, 0.7058], ["O", 0.3632, 0.9661, 0.7093], ["N", 0.6719, 0.3309, 0.9586], ["Mg", 0.3819, 0.5308, 0.8413], ["N", 0.9898, 0.981, 0.9574], ["Mg", 0.2421, 0.6381, 0.7418], ["Mg", 0.4837, 0.4956, 0.6924], ["Mg", 0.0999, 0.1104, 0.8151], ["Mg", 0.7087, 0.3398, 0.8874], ["N", 0.0141, 0.3478, 0.6757], ["Mg", 0.6076, 0.1097, 0.8453], ["Mg", 0.8162, 0.0218, 0.827], ["N", 0.4063, 0.5686, 0.8], ["Mg", 0.9802, 0.7781, 0.823], ["Mg", 0.4988, 0.8411, 0.942], ["Mg", 0.4866, 0.7857, 0.8], ["O", 0.1972, 0.8631, 0.6226], ["Mg", 0.4973, 0.3286, 0.9521], ["N", 0.4848, 0.3595, 0.7737], ["Mg", 0.3578, 0.6887, 0.6833], ["N", 0.913, 0.4977, 0.8576], ["O", 0.5003, 0.9693, 0.8142], ["O", 0.2185, 0.5298, 0.8618], ["Mg", 0.6584, 0.1071, 0.7916], ["Mg", 0.1508, 0.3654, 0.7113], ["Al", 0.836, 0.5129, 0.6344], ["O", 0.9675, 0.4692, 0.9615], ["Mg", 0.5259, 0.7145, 0.7425], ["O", 0.3618, 0.3787, 0.8672], ["N", 0.7981, 0.0366, 0.7796], ["O", 0.8939, 0.6113, 0.7946], ["O", 0.8676, 0.0286, 0.6774], ["N", 0.8526, 0.6802, 0.6261], ["Mg", 0.8524, 0.0163, 0.6368], ["O", 0.8114, 0.6664, 0.9599], ["Mg", 0.3383, 0.1842, 0.689], ["Mg", 0.1543, 0.1255, 0.9338], ["Al", 0.008, 0.5069, 0.6727], ["O", 0.4935, 0.0139, 0.6204], ["O", 0.9926, 0.6547, 0.9168], ["O", 0.1846, 0.2292, 0.7787], ["O", 0.2569, 0.002, 0.9178], ["O", 0.0017, 0.8315, 0.6869], ["N", 0.901, 0.191, 0.7282], ["Mg", 0.0097, 0.4876, 0.8944], ["Mg", 0.6982, 0.3487, 0.6993], ["Mg", 0.7778, 0.466, 0.8225], ["O", 0.6448, 0.5459, 0.8234], ["Mg", 0.5952, 0.2995, 0.7504], ["N", 0.8438, 0.1523, 0.9591], ["Mg", 0.5107, 0.8521, 0.6335], ["Mg", 0.9973, 0.808, 0.9441], ["Mg", 0.0041, 0.1322, 0.7566], ["Mg", 0.527, 0.5177, 0.8883], ["Mg", 0.8144, 0.5173, 0.9383], ["O", 0.69, 0.5094, 0.9037], ["Mg", 0.2061, 0.4316, 0.7867], ["O", 0.6112, 0.1214, 0.7529], ["O", 0.436, 0.8401, 0.9014], ["O", 0.3482, 0.1744, 0.6166], ["Mg", 0.0834, 0.6451, 0.7871], ["O", 0.679, 0.6874, 0.7664], ["O", 0.1232, 0.4407, 0.7495], ["Mg", 0.6766, 0.8606, 0.6889], ["O", 0.8408, 0.184, 0.6234], ["O", 0.0071, 0.1966, 0.8356], ["Mg", 0.3399, 0.4795, 0.6364], ["N", 0.3602, 0.5606, 0.714], ["O", 0.6824, 0.8561, 0.6213], ["Mg", 0.9358, 0.3336, 0.8297], ["N", 0.5268, 0.1772, 0.874], ["N", 0.6969, 0.1741, 0.684], ["Al", 0.8633, 0.183, 0.6914], ["O", 0.6584, 0.8384, 0.9631], ["Mg", 0.3532, 0.3268, 0.74], ["Mg", 0.3946, 0.2274, 0.8565], ["N", 0.646, 0.6702, 0.6772], ["O", 0.7403, 0.2622, 0.8173], ["O", 0.5091, 0.3312, 0.7122], ["Mg", 0.1526, 0.2982, 0.87], ["Mg", 0.6675, 0.6782, 0.6359], ["Mg", 0.4069, 0.004, 0.8955], ["O", 0.3674, 0.3494, 0.663], ["O", 0.4691, 0.137, 0.6623], ["N", 0.995, 0.4976, 0.6278], ["O", 0.5538, 0.6766, 0.8629], ["Al", 0.336, 0.2022, 0.7892], ["O", 0.5158, 0.506, 0.6188], ["Mg", 0.4059, 0.9583, 0.7497], ["O", 0.9767, 0.9183, 0.7972], ["N", 0.8488, 0.31, 0.9108], ["Al", 0.8273, 0.9823, 0.9468], ["Mg", 0.1176, 0.6028, 0.8401], ["Al", 0.3318, 0.5136, 0.9457], ["O", 0.1966, 0.3447, 0.9588], ["O", 0.4598, 0.9799, 0.9602], ["O", 0.1626, 0.6694, 0.6775], ["Al", 0.5508, 0.5355, 0.7909], ["N", 0.0966, 0.7258, 0.7462], ["N", 0.8748, 0.7929, 0.8578], ["Mg", 0.1895, 0.181, 0.6384], ["Mg", 0.8344, 0.1289, 0.8954], ["Al", 0.3088, 0.9892, 0.9514], ["O", 0.9593, 0.942, 0.7433], ["Mg", 0.0361, 0.8713, 0.6449], ["Mg", 0.6119, 0.8579, 0.8831], ["N", 0.3477, 0.6649, 0.6266], ["O", 0.3063, 0.0394, 0.7714], ["Mg", 0.6513, 0.6804, 0.9403], ["N", 0.2854, 0.1273, 0.8237], ["Mg", 0.4972, 0.3362, 0.6368], ["Al", 0.7009, 0.7111, 0.8409], ["O", 0.1667, 0.8227, 0.963], ["Mg", 0.1841, 0.6867, 0.6347], ["Al", 0.0093, 0.3343, 0.6364]]}, "structure_after_r2scan": {"lattice_angstrom": [[9.567, 5.524, 0.0], [-9.567, 5.524, 0.0], [0.0, 0.0, 48.099]], "sites_fractional": [["Ga", 0.0021, 0.5034, 0.5857], ["Ga", 0.1716, 0.8407, 0.5829], ["Ga", 0.0055, 0.0056, 0.5836], ["Ga", 0.1657, 0.3343, 0.5839], ["Ga", 0.337, 0.6637, 0.587], ["Ga", 0.3357, 0.1717, 0.579], ["Ga", 0.5043, 0.5051, 0.5813], ["Ga", 0.6709, 0.8399, 0.5825], ["Ga", 0.499, 0.0039, 0.582], ["Ga", 0.6696, 0.34, 0.5826], ["Ga", 0.8411, 0.6772, 0.5865], ["Ga", 0.8363, 0.1734, 0.5833], ["N", 0.1697, 0.6698, 0.5721], ["N", 0.335, 0.0029, 0.5684], ["N", 0.1674, 0.1699, 0.5687], ["N", 0.3346, 0.5014, 0.5697], ["N", 0.5008, 0.8358, 0.5707], ["N", 0.5059, 0.3387, 0.5687], ["N", 0.6739, 0.6744, 0.5702], ["N", 0.8379, 0.0075, 0.5704], ["N", 0.6686, 0.1717, 0.5706], ["N", 0.8375, 0.5065, 0.5712], ["N", 0.0047, 0.8388, 0.5703], ["N", 0.9997, 0.3391, 0.57], ["Ga", 0.1673, 0.6665, 0.5305], ["Ga", 0.3331, 0.9994, 0.5284], ["Ga", 0.1657, 0.1672, 0.5288], ["Ga", 0.3329, 0.5004, 0.5296], ["Ga", 0.4992, 0.8324, 0.5298], ["Ga", 0.5014, 0.3346, 0.5284], ["Ga", 0.6686, 0.668, 0.5296], ["Ga", 0.8343, 0.0012, 0.5295], ["Ga", 0.6673, 0.1675, 0.5294], ["Ga", 0.8349, 0.5018, 0.5301], ["Ga", 0.0002, 0.8337, 0.5297], ["Ga", 0.0003, 0.3347, 0.5296], ["N", 0.0, 0.5, 0.516], ["N", 0.1667, 0.8333, 0.516], ["N", 0.0, 0.0, 0.516], ["N", 0.1667, 0.3333, 0.516], ["N", 0.3333, 0.6667, 0.516], ["N", 0.3333, 0.1667, 0.516], ["N", 0.5, 0.5, 0.516], ["N", 0.6667, 0.8333, 0.516], ["N", 0.5, 0.0, 0.516], ["N", 0.6667, 0.3333, 0.516], ["N", 0.8333, 0.6667, 0.516], ["N", 0.8333, 0.1667, 0.516], ["Ga", 0.0, 0.5, 0.4753], ["Ga", 0.1667, 0.8333, 0.4753], ["Ga", 0.0, 0.0, 0.4753], ["Ga", 0.1667, 0.3333, 0.4753], ["Ga", 0.3333, 0.6667, 0.4753], ["Ga", 0.3333, 0.1667, 0.4753], ["Ga", 0.5, 0.5, 0.4753], ["Ga", 0.6667, 0.8333, 0.4753], ["Ga", 0.5, 0.0, 0.4753], ["Ga", 0.6667, 0.3333, 0.4753], ["Ga", 0.8333, 0.6667, 0.4753], ["Ga", 0.8333, 0.1667, 0.4753], ["N", 0.1667, 0.6667, 0.462], ["N", 0.3333, 1.0, 0.462], ["N", 0.1667, 0.1667, 0.462], ["N", 0.3333, 0.5, 0.462], ["N", 0.5, 0.8333, 0.462], ["N", 0.5, 0.3333, 0.462], ["N", 0.6667, 0.6667, 0.462], ["N", 0.8333, 1.0, 0.462], ["N", 0.6667, 0.1667, 0.462], ["N", 0.8333, 0.5, 0.462], ["N", 0.0, 0.8333, 0.462], ["N", 1.0, 0.3333, 0.462], ["Ga", 0.1667, 0.6667, 0.4213], ["Ga", 0.3333, 1.0, 0.4213], ["Ga", 0.1667, 0.1667, 0.4213], ["Ga", 0.3333, 0.5, 0.4213], ["Ga", 0.5, 0.8333, 0.4213], ["Ga", 0.5, 0.3333, 0.4213], ["Ga", 0.6667, 0.6667, 0.4213], ["Ga", 0.8333, 1.0, 0.4213], ["Ga", 0.6667, 0.1667, 0.4213], ["Ga", 0.8333, 0.5, 0.4213], ["Ga", 0.0, 0.8333, 0.4213], ["Ga", 1.0, 0.3333, 0.4213], ["N", 0.0, 0.5, 0.408], ["N", 0.1667, 0.8333, 0.408], ["N", 0.0, 0.0, 0.408], ["N", 0.1667, 0.3333, 0.408], ["N", 0.3333, 0.6667, 0.408], ["N", 0.3333, 0.1667, 0.408], ["N", 0.5, 0.5, 0.408], ["N", 0.6667, 0.8333, 0.408], ["N", 0.5, 0.0, 0.408], ["N", 0.6667, 0.3333, 0.408], ["N", 0.8333, 0.6667, 0.408], ["N", 0.8333, 0.1667, 0.408], ["Ga", 0.0, 0.5, 0.3673], ["Ga", 0.1667, 0.8333, 0.3673], ["Ga", 0.0, 0.0, 0.3673], ["Ga", 0.1667, 0.3333, 0.3673], ["Ga", 0.3333, 0.6667, 0.3673], ["Ga", 0.3333, 0.1667, 0.3673], ["Ga", 0.5, 0.5, 0.3673], ["Ga", 0.6667, 0.8333, 0.3673], ["Ga", 0.5, 0.0, 0.3673], ["Ga", 0.6667, 0.3333, 0.3673], ["Ga", 0.8333, 0.6667, 0.3673], ["Ga", 0.8333, 0.1667, 0.3673], ["N", 0.1667, 0.6667, 0.354], ["N", 0.3333, 1.0, 0.354], ["N", 0.1667, 0.1667, 0.354], ["N", 0.3333, 0.5, 0.354], ["N", 0.5, 0.8333, 0.354], ["N", 0.5, 0.3333, 0.354], ["N", 0.6667, 0.6667, 0.354], ["N", 0.8333, 1.0, 0.354], ["N", 0.6667, 0.1667, 0.354], ["N", 0.8333, 0.5, 0.354], ["N", 0.0, 0.8333, 0.354], ["N", 1.0, 0.3333, 0.354], ["H", 0.3333, 1.0, 0.3328], ["H", 0.1667, 0.1667, 0.3328], ["H", 0.3333, 0.5, 0.3328], ["H", 0.5, 0.8333, 0.3328], ["H", 0.6667, 0.6667, 0.3328], ["H", 0.6667, 0.1667, 0.3328], ["H", 0.8333, 0.5, 0.3328], ["H", 0.0, 0.8333, 0.3328], ["H", 1.0, 0.3333, 0.3328], ["Ga", 0.9906, 0.4889, 0.0002], ["Ga", 0.1617, 0.825, 0.0027], ["Ga", 0.9977, 0.9928, 0.9961], ["Ga", 0.1658, 0.3299, 0.9986], ["Ga", 0.3326, 0.665, 0.001], ["Ga", 0.3281, 0.1632, 0.0018], ["Ga", 0.4962, 0.4969, 0.0012], ["Ga", 0.6645, 0.8309, 0.0017], ["Ga", 0.499, 0.9984, 0.9992], ["Ga", 0.6681, 0.3288, 0.9982], ["Ga", 0.827, 0.6614, 0.9994], ["Ga", 0.8355, 0.1579, 0.9987], ["N", 0.162, 0.6579, 0.0133], ["N", 0.3307, 0.996, 0.0134], ["N", 0.1614, 0.1623, 0.0126], ["N", 0.3302, 0.497, 0.0136], ["N", 0.4972, 0.8324, 0.0136], ["N", 0.4988, 0.3296, 0.0128], ["N", 0.6626, 0.6624, 0.0136], ["N", 0.8345, 0.9936, 0.0137], ["N", 0.6665, 0.1614, 0.0127], ["N", 0.8294, 0.4973, 0.0136], ["N", 0.9957, 0.8274, 0.0131], ["N", 0.0, 0.3281, 0.0132], ["Ga", 0.1656, 0.6647, 0.0541], ["Ga", 0.3338, 0.9998, 0.0542], ["Ga", 0.1646, 0.1658, 0.0534], ["Ga", 0.3323, 0.499, 0.054], ["Ga", 0.4999, 0.8339, 0.0541], ["Ga", 0.5009, 0.3331, 0.0537], ["Ga", 0.6667, 0.6663, 0.0541], ["Ga", 0.8346, 0.0001, 0.0536], ["Ga", 0.6671, 0.1662, 0.0532], ["Ga", 0.8327, 0.4999, 0.0537], ["Ga", 0.9985, 0.8332, 0.0536], ["Ga", 0.0001, 0.3323, 0.0535], ["N", 0.0, 0.5, 0.0673], ["N", 0.1667, 0.8333, 0.0673], ["N", 0.0, 0.0, 0.0673], ["N", 0.1667, 0.3333, 0.0673], ["N", 0.3333, 0.6667, 0.0673], ["N", 0.3333, 0.1667, 0.0673], ["N", 0.5, 0.5, 0.0673], ["N", 0.6667, 0.8333, 0.0673], ["N", 0.5, 0.0, 0.0673], ["N", 0.6667, 0.3333, 0.0673], ["N", 0.8333, 0.6667, 0.0673], ["N", 0.8333, 0.1667, 0.0673], ["Ga", 0.0, 0.5, 0.108], ["Ga", 0.1667, 0.8333, 0.108], ["Ga", 0.0, 0.0, 0.108], ["Ga", 0.1667, 0.3333, 0.108], ["Ga", 0.3333, 0.6667, 0.108], ["Ga", 0.3333, 0.1667, 0.108], ["Ga", 0.5, 0.5, 0.108], ["Ga", 0.6667, 0.8333, 0.108], ["Ga", 0.5, 0.0, 0.108], ["Ga", 0.6667, 0.3333, 0.108], ["Ga", 0.8333, 0.6667, 0.108], ["Ga", 0.8333, 0.1667, 0.108], ["N", 0.1667, 0.6667, 0.1213], ["N", 0.3333, 1.0, 0.1213], ["N", 0.1667, 0.1667, 0.1213], ["N", 0.3333, 0.5, 0.1213], ["N", 0.5, 0.8333, 0.1213], ["N", 0.5, 0.3333, 0.1213], ["N", 0.6667, 0.6667, 0.1213], ["N", 0.8333, 1.0, 0.1213], ["N", 0.6667, 0.1667, 0.1213], ["N", 0.8333, 0.5, 0.1213], ["N", 0.0, 0.8333, 0.1213], ["N", 1.0, 0.3333, 0.1213], ["Ga", 0.1667, 0.6667, 0.162], ["Ga", 0.3333, 1.0, 0.162], ["Ga", 0.1667, 0.1667, 0.162], ["Ga", 0.3333, 0.5, 0.162], ["Ga", 0.5, 0.8333, 0.162], ["Ga", 0.5, 0.3333, 0.162], ["Ga", 0.6667, 0.6667, 0.162], ["Ga", 0.8333, 1.0, 0.162], ["Ga", 0.6667, 0.1667, 0.162], ["Ga", 0.8333, 0.5, 0.162], ["Ga", 0.0, 0.8333, 0.162], ["Ga", 1.0, 0.3333, 0.162], ["N", 0.0, 0.5, 0.1753], ["N", 0.1667, 0.8333, 0.1753], ["N", 0.0, 0.0, 0.1753], ["N", 0.1667, 0.3333, 0.1753], ["N", 0.3333, 0.6667, 0.1753], ["N", 0.3333, 0.1667, 0.1753], ["N", 0.5, 0.5, 0.1753], ["N", 0.6667, 0.8333, 0.1753], ["N", 0.5, 0.0, 0.1753], ["N", 0.6667, 0.3333, 0.1753], ["N", 0.8333, 0.6667, 0.1753], ["N", 0.8333, 0.1667, 0.1753], ["Ga", 0.0, 0.5, 0.216], ["Ga", 0.1667, 0.8333, 0.216], ["Ga", 0.0, 0.0, 0.216], ["Ga", 0.1667, 0.3333, 0.216], ["Ga", 0.3333, 0.6667, 0.216], ["Ga", 0.3333, 0.1667, 0.216], ["Ga", 0.5, 0.5, 0.216], ["Ga", 0.6667, 0.8333, 0.216], ["Ga", 0.5, 0.0, 0.216], ["Ga", 0.6667, 0.3333, 0.216], ["Ga", 0.8333, 0.6667, 0.216], ["Ga", 0.8333, 0.1667, 0.216], ["N", 0.1667, 0.6667, 0.2293], ["N", 0.3333, 1.0, 0.2293], ["N", 0.1667, 0.1667, 0.2293], ["N", 0.3333, 0.5, 0.2293], ["N", 0.5, 0.8333, 0.2293], ["N", 0.5, 0.3333, 0.2293], ["N", 0.6667, 0.6667, 0.2293], ["N", 0.8333, 1.0, 0.2293], ["N", 0.6667, 0.1667, 0.2293], ["N", 0.8333, 0.5, 0.2293], ["N", 0.0, 0.8333, 0.2293], ["N", 1.0, 0.3333, 0.2293], ["H", 0.3333, 1.0, 0.2505], ["H", 0.1667, 0.1667, 0.2505], ["H", 0.3333, 0.5, 0.2505], ["H", 0.5, 0.8333, 0.2505], ["H", 0.6667, 0.6667, 0.2505], ["H", 0.6667, 0.1667, 0.2505], ["H", 0.8333, 0.5, 0.2505], ["H", 0.0, 0.8333, 0.2505], ["H", 1.0, 0.3333, 0.2505], ["O", 0.4037, 0.785, 0.7617], ["O", 0.6948, 0.8205, 0.8139], ["Mg", 0.1366, 0.6342, 0.9449], ["N", 0.1498, 0.3247, 0.6222], ["Al", 0.5066, 0.0319, 0.6877], ["Al", 0.7948, 0.2738, 0.9472], ["Al", 0.3315, 0.0313, 0.6376], ["Mg", 0.9173, 0.3684, 0.7458], ["O", 0.6767, 0.3531, 0.6234], ["O", 0.178, 0.5117, 0.9203], ["Mg", 0.9175, 0.9479, 0.8869], ["Mg", 0.8428, 0.6157, 0.7568], ["O", 0.0708, 0.4814, 0.8063], ["N", 0.7515, 0.9183, 0.9119], ["O", 0.1842, 0.1982, 0.715], ["Al", 0.8052, 0.8679, 0.7798], ["O", 0.7806, 0.4303, 0.7369], ["Mg", 0.3303, 0.6329, 0.894], ["O", 0.2034, 0.0375, 0.661], ["Mg", 0.038, 0.302, 0.9329], ["Mg", 0.9973, 0.0029, 0.706], ["Mg", 0.3099, 0.9625, 0.8134], ["O", 0.0069, 0.0083, 0.6221], ["O", 0.5006, 0.8757, 0.6738], ["Mg", 0.6553, 0.177, 0.6422], ["O", 0.7202, 0.0372, 0.8597], ["O", 0.4832, 0.4918, 0.962], ["O", 0.335, 0.6631, 0.9619], ["Mg", 0.0927, 0.9099, 0.764], ["N", 0.0451, 0.1628, 0.9019], ["O", 0.6428, 0.8943, 0.7265], ["O", 0.8383, 0.504, 0.6734], ["O", 0.1531, 0.7744, 0.82], ["O", 0.4575, 0.5951, 0.9181], ["Mg", 0.8165, 0.6702, 0.6851], ["O", 0.329, 0.1512, 0.9624], ["Mg", 0.8747, 0.6373, 0.8821], ["Al", 0.7293, 0.053, 0.7443], ["Mg", 0.1452, 0.8113, 0.7066], ["O", 0.3568, 0.9651, 0.7094], ["N", 0.6725, 0.3278, 0.959], ["Mg", 0.3775, 0.5313, 0.8413], ["N", 0.9878, 0.9764, 0.9569], ["Mg", 0.2351, 0.6377, 0.7428], ["Mg", 0.4758, 0.4919, 0.693], ["Mg", 0.0971, 0.1097, 0.8157], ["Mg", 0.7106, 0.3403, 0.8874], ["N", 0.0084, 0.3461, 0.676], ["Mg", 0.6027, 0.1107, 0.8451], ["Mg", 0.811, 0.0217, 0.8258], ["N", 0.4022, 0.568, 0.7999], ["Mg", 0.9725, 0.7768, 0.8238], ["Mg", 0.5072, 0.8423, 0.9406], ["Mg", 0.484, 0.7859, 0.8], ["O", 0.1941, 0.8617, 0.6227], ["Mg", 0.499, 0.3263, 0.9505], ["N", 0.48, 0.3579, 0.7743], ["Mg", 0.3493, 0.6868, 0.6847], ["N", 0.9056, 0.4926, 0.8583], ["O", 0.4941, 0.9674, 0.8145], ["O", 0.2118, 0.529, 0.8623], ["Mg", 0.6511, 0.1057, 0.7915], ["Mg", 0.1413, 0.3616, 0.7122], ["Al", 0.8319, 0.512, 0.6348], ["O", 0.9687, 0.4711, 0.9619], ["Mg", 0.5189, 0.7102, 0.7427], ["O", 0.36, 0.3808, 0.8675], ["N", 0.7908, 0.0354, 0.78], ["O", 0.8843, 0.609, 0.7958], ["O", 0.8602, 0.0263, 0.6779], ["N", 0.8499, 0.6796, 0.6262], ["Mg", 0.8478, 0.0144, 0.6373], ["O", 0.8127, 0.6625, 0.9605], ["Mg", 0.3302, 0.1797, 0.6899], ["Mg", 0.1523, 0.1141, 0.932], ["Al", 0.0026, 0.5052, 0.6729], ["O", 0.4896, 0.0119, 0.6207], ["O", 0.9935, 0.6527, 0.917], ["O", 0.1812, 0.2298, 0.779], ["O", 0.2543, 0.9976, 0.9181], ["O", 0.994, 0.8321, 0.688], ["N", 0.8961, 0.1901, 0.7286], ["Mg", 0.0117, 0.4867, 0.8941], ["Mg", 0.6915, 0.3467, 0.6996], ["Mg", 0.7697, 0.4628, 0.8232], ["O", 0.6355, 0.5416, 0.8245], ["Mg", 0.5866, 0.2959, 0.7504], ["N", 0.8456, 0.1511, 0.9598], ["Mg", 0.5051, 0.849, 0.6341], ["Mg", 0.998, 0.8041, 0.944], ["Mg", 0.9976, 0.1333, 0.7577], ["Mg", 0.5271, 0.5201, 0.8883], ["Mg", 0.8176, 0.514, 0.9386], ["O", 0.6874, 0.5093, 0.9051], ["Mg", 0.1996, 0.4313, 0.7872], ["O", 0.6046, 0.1184, 0.7527], ["O", 0.4314, 0.8393, 0.901], ["O", 0.3441, 0.1728, 0.6169], ["Mg", 0.0715, 0.6426, 0.7874], ["O", 0.682, 0.6818, 0.7666], ["O", 0.1152, 0.4399, 0.7502], ["Mg", 0.6695, 0.8571, 0.6892], ["O", 0.8367, 0.1824, 0.6236], ["O", 0.004, 0.1968, 0.8357], ["Mg", 0.336, 0.4777, 0.6368], ["N", 0.3525, 0.5572, 0.7147], ["O", 0.6777, 0.8537, 0.6217], ["Mg", 0.9292, 0.3318, 0.83], ["N", 0.5254, 0.1792, 0.8747], ["N", 0.6907, 0.172, 0.6845], ["Al", 0.8572, 0.1812, 0.6918], ["O", 0.6606, 0.8332, 0.9632], ["Mg", 0.3426, 0.3246, 0.7413], ["Mg", 0.3974, 0.2331, 0.8561], ["N", 0.6408, 0.6667, 0.6778], ["O", 0.7341, 0.2613, 0.8172], ["O", 0.5014, 0.3272, 0.7125], ["Mg", 0.1496, 0.2941, 0.8698], ["Mg", 0.6643, 0.6752, 0.6366], ["Mg", 0.4015, 0.0023, 0.8948], ["O", 0.3601, 0.3457, 0.6635], ["O", 0.4647, 0.1361, 0.6624], ["N", 0.9906, 0.4959, 0.628], ["O", 0.5479, 0.6784, 0.8629], ["Al", 0.3319, 0.2006, 0.7897], ["O", 0.5121, 0.5027, 0.6193], ["Mg", 0.3984, 0.9563, 0.7499], ["O", 0.9733, 0.9188, 0.7982], ["N", 0.8509, 0.311, 0.9113], ["Al", 0.8258, 0.9811, 0.9465], ["Mg", 0.1107, 0.6008, 0.8401], ["Al", 0.3292, 0.5126, 0.9454], ["O", 0.1963, 0.3472, 0.9596], ["O", 0.4608, 0.9756, 0.9602], ["O", 0.1556, 0.6685, 0.6776], ["Al", 0.546, 0.5328, 0.7915], ["N", 0.091, 0.7262, 0.7469], ["N", 0.866, 0.7877, 0.8587], ["Mg", 0.1856, 0.1792, 0.6393], ["Mg", 0.8318, 0.1295, 0.8948], ["Al", 0.3109, 0.9864, 0.9513], ["O", 0.9459, 0.9374, 0.7455], ["Mg", 0.0312, 0.8696, 0.6458], ["Mg", 0.6076, 0.8625, 0.882], ["N", 0.3429, 0.662, 0.6266], ["O", 0.3001, 0.0385, 0.7716], ["Mg", 0.6472, 0.6678, 0.9416], ["N", 0.2826, 0.127, 0.8243], ["Mg", 0.4924, 0.3326, 0.638], ["Al", 0.6945, 0.7098, 0.8408], ["O", 0.1676, 0.8215, 0.9633], ["Mg", 0.1802, 0.6848, 0.635], ["Al", 0.0046, 0.3327, 0.6368]]}, "definitions": "The barrier for holes is the channel's valence edge less the insulator's, and that for electrons is the insulator's conduction edge less the channel's. By our own rule, the glass's valence edge passes over one filled level for every 20 anions, which in oxides usually puts it 0.2 to 0.7 eV under the highest, and with nitrogen can put it further. Its conduction edge passes over up to as many empty levels that are spread over fewer than ten atoms.", "run_times": ["r²SCAN and HSE06 on the channel's crystal (4 atoms): 11 s on 16 vCPUs (Intel Xeon).", "melt, quench and vibrations of the glass with PET-MAD, 6 runs (137 atoms): 3,003 to 3,242 s each on 4 vCPUs (AMD EPYC).", "r²SCAN relaxation of the glass in the DFT code, 6 runs (137 atoms): 147 to 644 s each on 16 vCPUs (Intel Xeon).", "levels of the glass in the DFT code, once with HSE06 and twice with dielectric-dependent PBE0, 6 runs (137 atoms): 400 to 563 s each on 16 vCPUs (Intel Xeon).", "melt and quench of the insulator on the channel with PET-MAD, 10 runs (321 atoms): 620 to 3,644 s each on 16 vCPUs (AMD EPYC, Intel Xeon).", "r²SCAN relaxation of the stack in the DFT code, 10 runs (411 atoms): 409 to 1,240 s each on 16 vCPUs (Intel Xeon)."]}